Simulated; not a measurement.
{"formula": "Eu(HF2)2", "space_group": "Fddd", "property": "effective masses", "method": {"name": "r²SCAN without spin–orbit coupling or phonons, as the bare bands' conductivity masses, averaged over each edge's carriers at 300 K", "program": "The DFT code and BoltzTraP2 26.3.1", "known_error": "We have no test on magnets or on bands as narrow as its holes', whose masses depend strongly on the functional, and whose real carriers often hop as small polarons."}, "notes": ["A carrier's mass is the harmonic mean over directions.", "The distance to the next band is the least at one k-point, among the states within 0.1 eV of the edge.", "A density-of-states mass is that of one band with both spins which would hold as many carriers.", "Spin–orbit coupling on its heavy atoms can change the masses markedly.", "The moments are held in their order, which a real crystal may have lost at 300 K. Another order, even of nearly the same energy, can halve or double a heavy mass.", "Values are capped at 50 mₑ. A heavier mass is only rough, and the interpolation's noise can make it far too light.", "r²SCAN puts europium's filled 4f states too high, so the holes here may be theirs where a real crystal's aren't.", "Coordinates of k are in the reciprocal axes of the conventional cell.", "The remaining notes are on the crystal's structure and ground state.", "r²SCAN can make the volume of a compound of divalent Eu 5% too small.", "Going by its formulas, the lowest mixture of competing phases holds more trivalent Eu than the crystal does. r²SCAN binds that ion too weakly, and so puts the crystal too low against that mixture, by up to about 40 meV per atom.", "r²SCAN puts europium's filled 4f states too high, so the real gap may be much wider than r²SCAN's.", "r²SCAN can choose the wrong magnetic order, or give one to a crystal that really has none."], "caution": "Some of these results are doubtful; see the notes after them.", "values": {"electron_mass_mₑ": 0.55, "electron_density_of_states_mass_mₑ": 0.34, "effective_density_of_conduction_states_at_300_K_per_cm3": 5.1e+18, "conduction_bottom_at": "Γ", "distance_to_the_next_conduction_band_of_its_spin_eV": 1.58, "distance_to_the_conduction_bottom_of_the_other_spin_eV": 0.31, "hole_mass_mₑ": "over 50", "hole_masses_by_direction_mₑ": {"along b": "over 50", "along c": "over 50", "along a": "over 50"}, "hole_density_of_states_mass_mₑ": "over 50", "valence_top_at": "zone-boundary point k = (0, 1, 1)", "distance_to_the_next_valence_band_of_its_spin_eV": 0.0, "distance_to_the_valence_top_of_the_other_spin_eV": "over 3"}, "structure": {"origin_choice": 2, "cell": {"a": 5.718, "b": 10.765, "c": 11.269}, "sites": [["Eu", "8a", 0.125, 0.125, 0.125], ["H", "16g", 0.125, 0.125, 0.5027], ["F", "32h", 0.0284, 0.3079, 0.9959]], "relaxed_in": "r²SCAN", "starting_structure": "a calculated one, made by putting other elements into a structure from the Materials Project or the Crystallography Open Database and relaxing it with the learned potential PET-OMat"}, "ground_state": {"method": "r²SCAN", "program": "dft", "energy_above_hull_meV_per_atom": 79, "magnetic_order": "ferromagnetic", "kind_of_order_is_decided_in_this_method": false}, "notes_on_the_results": {"notes": ["Holes, whose edge lies at the zone-boundary point k = (0, 1, 1): 640 mₑ along b, 720 along c and 1800 along a, with a harmonic mean of 850. Their density-of-states mass, that of one band with both spins which would hold as many carriers as all their valleys do, is 77 mₑ. Two bands of one spin meet at the edge, to within 5 meV. The other spin's edge lies about 7.30 eV lower.", "HSE06 puts the valence top at zone-boundary point k = (0, 0, 1), so the holes' masses may differ from these.", "The gap of these bands, 0.79 eV, is well under HSE06's, 3.17, so their edges may be other states than the real ones, or have other shapes.", "A check of the slopes at some points suggests that the interpolation makes the holes about 9% too heavy.", "The remaining notes are on the crystal's structure and ground state.", "The magnetic order is undecided, since the lowest states are too close to rank with confidence.", "The gap depends on the order: in r²SCAN and on the same k-points, another state, with opposed spins and no net moment, has a gap that is 0.16 eV wider."]}, "run_times": {"this_property": ["r²SCAN single point with band energies, 6 runs (14 atoms, 240 k-points, spin-polarised): from 7 s (bands at 1 k-point) to 56 s (bands at 320 k-points) on 16 vCPUs, summing to 2.3 min.", "BoltzTraP2, band interpolation and Boltzmann transport (14 atoms, 16 bands, 164 irreducible k-points): 10 s on 4 vCPUs (AMD EPYC).", "Together these used 37 vCPU-minutes."]}}